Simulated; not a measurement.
{"formula": "LiFePO4", "space_group": "Cmcm", "property": "band gap and magnetic moments under pressure", "method": {"name": "r²SCAN+U (U = 2.5 eV on Fe), from cells of slightly less and more volume with the shape and atoms relaxed, at 0 K", "program": "dft", "known_error": "In our tests of r²SCAN on nine mostly stiff crystals without moments, the gap's dE/d ln V was on average 1.0 eV from the measured one and its dE/dP 7 meV per GPa, though a soft crystal's error per GPa can be many times that, and those tests say nothing of a magnet's slopes."}, "notes": ["The remaining notes are on the crystal's structure and ground state.", "The measured crystal that matches it was made under high pressure, and may be only metastable at normal pressure.", "A real form can lie above another if it is made at high pressure or temperature. DFT can also misrank two forms, as r²SCAN puts rutile above anatase, and hcp Co above bcc.", "In our tests on oxides, the gap in r²SCAN with a U missed measured ones by 0.5 eV on average, and was about as often too wide as too narrow.", "r²SCAN+U can choose the wrong magnetic order, or give one to a crystal that really has none."], "caution": "The crystal's structure or ground state is in some doubt; see the notes after the results.", "values": {"gap_slope_with_pressure_meV_per_GPa": -14.1, "gap_slope_with_log_volume_eV": 1.64, "least_direct_gap_slope_with_log_volume_eV": 1.55, "log_moment_slope_with_log_volume": 0.05, "hydrostatic_bulk_modulus_GPa": 117}, "measured": ["Measured on LiFePO4 (olivine, Pnma): bulk modulus 91.5 GPa (powder, equation of state).", "Measured on LiFePO4 (olivine, Pnma): bulk modulus 106 GPa (powder, equation of state)."], "structure": {"cell": {"a": 5.588, "b": 8.252, "c": 6.15}, "sites": [["Li", "4c", 0, 0.3358, 0.25], ["Fe", "4a", 0, 0, 0], ["P", "4c", 0, 0.6494, 0.25], ["O", "8f", 0, 0.2458, 0.5449], ["O", "8g", 0.2217, 0.5349, 0.25]], "relaxed_in": "r²SCAN+U (U = 2.5 eV on Fe)", "starting_structure": "a measured one from the Crystallography Open Database"}, "ground_state": {"method": "r²SCAN+U", "program": "dft", "energy_above_hull_meV_per_atom": 12, "band_gap_eV": 3.51, "magnetic_order": "antiferromagnetic"}, "notes_on_the_results": {"notes": ["With 2% less and more volume (steps of 0.02 in ln V), and the shape and atoms relaxed, in the same magnetic order, the pressure changes by +2.47 and −2.21 GPa, which is a bulk modulus of 117 GPa. Each 1% of volume changes a by 0.34%, b by 0.23% and c by 0.43%.", "The r²SCAN+U gap changes by −33 meV when squeezed and by +33 meV when stretched, so dE/d ln V is 1.64 eV and dE/dP is −14.1 meV per GPa.", "The least direct gap changes by −31 meV when squeezed and by +30 meV when stretched, so its dE/d ln V is 1.55 eV and its dE/dP is −13.2 meV per GPa.", "The integral of the spin density's size, which is 0.56 μB per atom, changes by −0.10% when squeezed and by +0.09% when stretched, so d ln m/d ln V is 0.05.", "The remaining notes are on the crystal's structure and ground state.", "The crystal lies 12 meV per atom above another structure of this formula, a measured one (COD 4001845) in space group Pnma.", "In rougher runs, whose k-points may differ, another magnetic order has nearly the lowest one's energy, and a gap in r²SCAN+U that is about 0.6 eV narrower."]}, "run_times": {"this_property": ["r²SCAN+U relaxation in a fixed cell, 6 runs (14 atoms, 288 k-points, spin-polarised): from 24 s (2 steps) to 68 s (5 steps) on 16 vCPUs (AMD EPYC), summing to 4.1 min.", "r²SCAN+U single point with band energies, 3 runs (14 atoms, 288 k-points, bands at 71 k-points, spin-polarised): 16 to 21 s each on 16 vCPUs (AMD EPYC), summing to 56 s.", "Together these used 81 vCPU-minutes."]}}